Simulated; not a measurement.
{"formula": "KNa2TlF6", "space_group": "R3", "property": "effective masses", "method": {"name": "r²SCAN without spin–orbit coupling or phonons, as the bare bands' conductivity masses, averaged over each edge's carriers at 300 K", "program": "The DFT code and BoltzTraP2 26.3.1", "known_error": "We have no test on bands as narrow as its holes', whose masses depend strongly on the functional, and whose real carriers often hop as small polarons, while in our tests the electrons' masses of 12 semiconductors were 8% off HSE06's."}, "notes": ["A carrier's mass is the harmonic mean over directions.", "The distance to the next band is the least at one k-point, among the states within 0.1 eV of the edge.", "A density-of-states mass gives the effective density of states at 300 K, and can lie under the conductivity mass where a band isn't parabolic.", "Coordinates of k are in the reciprocal axes of the conventional cell.", "The remaining notes are on the crystal's structure and ground state.", "The gap of a halide in r²SCAN is typically 25 to 35% too narrow, by our tests."], "structure": {"cell": {"a": 5.904, "c": 15.696}, "sites": [["K", "3a", 0, 0, 0], ["Na", "3a", 0, 0, 0.2131], ["Na", "3a", 0, 0, 0.7228], ["Tl", "3a", 0, 0, 0.5187], ["F", "9b", 0.0121, 0.3319, 0.123], ["F", "9b", 0.0894, 0.7214, 0.2792]], "relaxed_in": "r²SCAN", "starting_structure": "a calculated one from the Alexandria database"}, "values": {"electron_mass_mₑ": 0.91, "electron_masses_by_direction_mₑ": {"in the ab plane": 0.91, "along c": 0.92}, "electron_density_of_states_mass_mₑ": 0.89, "effective_density_of_conduction_states_at_300_K_per_cm3": 2.1e+19, "conduction_bottom_at": "Γ", "distance_to_the_next_conduction_band_eV": "over 5", "hole_mass_mₑ": 40, "hole_masses_by_direction_mₑ": {"in the ab plane": 37, "along c": 48}, "hole_density_of_states_mass_mₑ": 31, "effective_density_of_valence_states_at_300_K_per_cm3": 4.3e+21, "valence_top_at": "near k = (0, 0, 0.86)", "distance_to_the_next_valence_band_eV": 0.0}, "ground_state": {"method": "r²SCAN", "program": "dft", "energy_above_hull_meV_per_atom": 24, "magnetic_order": "none"}, "notes_on_the_results": {"notes": ["Electrons, whose edge lies at Γ: 0.91 mₑ in the ab plane and 0.92 along c, with a harmonic mean of 0.91. Their density-of-states mass, with all bands and valleys, is 0.89 mₑ. At the edge's own wavevector, the next band lies 5.30 eV higher. Among the states within 0.1 eV of the edge, that vertical distance falls to about 5.11 eV."]}, "run_times": {"this_property": ["r²SCAN single point with band energies, 4 runs (10 atoms, 4×4×4 k-mesh): from 10 s (bands at 1 k-point) to 14 s (bands at 84 k-points) on 4 vCPUs, summing to 50 s.", "r²SCAN single point with band energies, 2 runs (10 atoms, 4×4×4 k-mesh, bands at 320 k-points): 15 to 25 s each on 16 vCPUs (Intel Xeon).", "BoltzTraP2, band interpolation and Boltzmann transport (10 atoms, 6 bands, 166 irreducible k-points): 5 s on 4 vCPUs (AMD EPYC).", "Together these used 14 vCPU-minutes."]}}